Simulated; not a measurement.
{"formula": "Zr2RuRh", "space_group": "P4/mmm", "property": "relaxed structure and formation energy", "method": {"name": "r²SCAN", "program": "dft", "known_error": "On alloys and other crystals with few anions or none in our tests, it missed measured formation enthalpies by 0.05 eV per atom and volumes by 1.5% on average. Its competing phases and elements may have used any of our builds. Put on one zero, their energies agreed within 0.13 meV per atom in nine of ten, but about one magnetic run in fifty ended in another state."}, "notes": ["A learned potential took the relaxation's first steps, and DFT finished it. No distortion of lower symmetry was looked for, except any that an order of spins or orbitals brings, so the crystal may be unstable against one.", "The hull is built from a list of measured and predicted phases of these elements, in the same method. Most of those were relaxed by a learned potential and then loosely by DFT, which in a few left the potential's cell as it was.", "In our tests the cohesive energies of 22 transition metals missed by 0.4 eV per atom on average, and a compound carries its elements' errors in proportion.", "The states at the Fermi level are averaged over about 0.1 eV.", "The formation energy is relative to ω-Zr (lower in r²SCAN than its usual form), hcp Ru and fcc Rh."], "values": {"formation_energy_eV_per_atom": -0.755, "energy_above_hull_meV_per_atom": 41, "cohesive_energy_eV_per_atom": 6.53, "band_gap_eV": 0.0, "states_at_fermi_level_per_eV_per_atom": 0.69, "unenhanced_sommerfeld_coefficient_mJ_per_K2_per_mol_of_atoms": 1.63, "density_g_per_cm3": 9.18, "volume_Å3_per_atom": 17.47, "magnetic_order": "none", "dimensions_of_bonding": 3, "is_polar": false, "nearest_neighbours_Å": {"Zr–Ru": 2.83, "Zr–Rh": 2.84}, "neighbours": {"Zr": "4 Ru at 2.83 Å, 4 Rh at 2.84 Å and 6 Zr (1 at 3.23, 1 at 3.26 and 4 at 3.28 Å)", "Ru": "8 Zr at 2.83 Å, 2 Rh at 3.24 Å and 4 Ru at 3.28 Å", "Rh": "8 Zr at 2.84 Å, 2 Ru at 3.24 Å and 4 Rh at 3.28 Å"}, "lowest_mixture_of_other_formulas": [{"formula": "ZrRh", "space_group": "Pnma", "share_of_atoms": 0.5, "formation_energy_eV_per_atom": -0.871, "structure_is_from": "the Materials Project"}, {"formula": "ZrRu", "space_group": "Pm-3m", "share_of_atoms": 0.5, "formation_energy_eV_per_atom": -0.72, "structure_is_from": "the Materials Project"}], "energy_above_that_mixture_meV_per_atom": 41}, "structure": {"cell": {"a": 3.282, "c": 6.489}, "sites": [["Zr", "2g", 0, 0, 0.249], ["Ru", "1c", 0.5, 0.5, 0], ["Rh", "1d", 0.5, 0.5, 0.5]], "relaxed_in": "r²SCAN", "before_relaxation": {"source": "a calculated one from the Alexandria database", "space_group": "P4/mmm", "cell": {"a": 3.298, "c": 6.54}, "sites": [["Zr", "2g", 0, 0, 0.2488], ["Ru", "1c", 0.5, 0.5, 0], ["Rh", "1d", 0.5, 0.5, 0.5]]}}, "notes_on_the_results": {"notes": ["Another structure of this formula, one built by analogy with a form of Zr₂TcRh, in space group Fm-3m, lies 14 meV per atom above the crystal.", "No lower state came from starting with parallel or opposed spins."]}, "run_times": {"relaxation_and_ground_state": ["The learned potential PET-MAD, first guess at the structure, which DFT may not use (4 atoms): 11 s on 4 vCPUs (AMD EPYC).", "r²SCAN single point, 10 runs: from 6 s (4 atoms, 486 k-points, light settings) to 24 s (8 atoms, 256 k-points, spin-polarised, light settings) on 4 vCPUs (AMD EPYC), summing to 2.2 min.", "r²SCAN relaxation (4 atoms, 512 k-points, 5 steps): 9 s on 4 vCPUs (AMD EPYC).", "r²SCAN relaxation (4 atoms, 2,800 k-points, 6 steps): 12 s on 16 vCPUs (AMD EPYC).", "r²SCAN single point with band energies (4 atoms, 576 k-points, bands at 269 k-points): 12 s on 4 vCPUs (AMD EPYC).", "Together these used 14 vCPU-minutes."]}}